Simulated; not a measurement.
{"formula": "Ag3BiS3", "space_group": "R3c", "property": "refractive index and optical absorption", "method": {"name": "r²SCAN by independent particles, moved to HSE06's gap, without excitons, local fields, phonons or spin–orbit coupling", "program": "dft", "known_error": "In our tests on 54 crystals with direct gaps over 1.2 eV, it missed the refractive index measured below the gap by 3% on average, while Abbe numbers were about a quarter too high, and absorption near the edge was often only half the measured."}, "notes": ["If p, d or f levels of Bi form a band edge, spin–orbit coupling mixes them, which can brighten a weak or forbidden transition, though not one that parity forbids, and can shrink the spread between polarisations.", "The onsets share the error of HSE06's gap. In our tests on 56 compounds of Tl, Pb or Bi, HSE06 without spin–orbit coupling missed the measured gap by 0.5 eV on average, and was usually too wide.", "Coordinates of k are in the reciprocal axes of the conventional cell.", "The remaining notes are on the crystal's structure and ground state.", "r²SCAN puts Cu's and Ag's filled d levels too high, so such a compound's gap is typically 0.6 to 1.1 eV too narrow, and can close.", "With spin–orbit coupling a gap in r²SCAN is usually too narrow, so it needn't be nearer the real one than the gap without."], "caution": "Some of these results are doubtful; see the notes after them.", "values": {"refractive_index_at_long_wavelengths": 2.86, "electronic_permittivity": 8.16, "refractive_index_at_589_nm": 3.25, "refractive_index_at_589_nm_by_polarisation": {"across c": 3.29, "along c": 3.18}, "birefringence_at_long_wavelengths": 0.061, "birefringence_at_589_nm": 0.106, "abbe_number": null, "onset_of_direct_absorption_at_1_per_μm_eV": 2.39, "onset_above_band_gap_eV": 0.78, "onset_of_direct_absorption_at_10_per_μm_eV": 2.81, "direct_absorption_at_589_nm_per_μm": 0, "efficiency_of_an_ideal_solar_cell_0.5_μm_thick_by_direct_absorption_percent": 10.1}, "structure": {"cell": {"a": 11.272, "c": 8.706}, "sites": [["Ag", "18b", 0.0329, 0.4004, 0], ["Bi", "6a", 0, 0, 0.1533], ["S", "18b", 0.2253, 0.1202, 0.4959]], "relaxed_in": "r²SCAN", "starting_structure": "a calculated one, made by putting other elements into a structure from the Materials Project or the Crystallography Open Database and relaxing it with the learned potential PET-OMat"}, "ground_state": {"method": "r²SCAN", "program": "dft", "energy_above_hull_meV_per_atom": 16, "magnetic_order": "none"}, "notes_on_the_results": {"notes": ["Every transition is moved up by 0.53 eV, which makes the least direct gap 2.19 eV, as in HSE06. The band gap in HSE06 is 1.60 eV, and without phonons nothing is absorbed between the two.", "The transition across r²SCAN's least direct gap, at a point near k = (0.27, 0.01, 0.06), is weak: its Kane energy 2|p|²/m is 0.09 eV, as a mean over polarisations (0.14 across c and 0.00 along c). The first transition at that point whose mean Kane energy is 1 eV or more lies 1.12 eV higher.", "Some polarisation reaches 1 per μm at 2.24 eV, and at 2.58 eV all of them do, a spread of 0.33 eV. By axis, it is first reached at 2.24 eV across c and 2.58 eV along c.", "Up to 9 eV, the mean ε₂, smoothed by 0.1 eV, has peaks of 11 at 3.3 eV, 12 at 3.8 eV and 7.8 at 6.4 eV.", "The mean index rises by 0.4783 from 656 to 486 nm, for an Abbe number of 4.7, which doesn't count, since the crystal absorbs at or near those wavelengths.", "Sunlight (AM1.5G) offers 25.3 mA/cm² above the band gap of 1.60 eV, of which a film 500 nm thick on a mirror, with no reflection at its front, absorbs 8.6 by direct transitions. With only the radiative loss of a perfect absorber with that gap, a film's efficiency would be 10.1%. With so indirect a gap a real film also absorbs with a phonon's help, as silicon does, and could be far more efficient.", "Spin–orbit coupling, which is left out, narrows the least direct gap by 0.50 eV, and may move the onsets by as much. The absorption at 589 nm could then be much stronger. A solar cell's efficiency could be far from this one.", "The remaining notes are on the crystal's structure and ground state.", "The crystal's relaxation moved far from the starting structure.", "Another structure of this formula, one built by analogy with a form of Ag₃SbS₃, in space group P2_1/c, lies 11 meV per atom below the crystal."]}, "run_times": {"this_property": ["HSE06 single point with band energies (14 atoms, 54 k-points, bands at 4 k-points): 64 s on 16 vCPUs (AMD EPYC).", "r²SCAN single point with independent-particle optics (14 atoms, 4×4×4 k-mesh, 150 bands, k·p interpolation between the k-points): 65 s on 4 vCPUs (AMD EPYC).", "r²SCAN single point with independent-particle optics (14 atoms, 4×4×4 k-mesh, 1 k-point for the optics, 24 empty bands): 20 s on 4 vCPUs (AMD EPYC).", "Together these used 23 vCPU-minutes."]}}